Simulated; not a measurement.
{"formula": "CsRbFe2I8", "space_group": "C2/m", "property": "magnetic ordering temperature, exchange couplings and magnons", "method": {"name": "r²SCAN+U+rVV10 (U = 2.5 eV on Fe) fit to collinear orders' energies, with a classical Monte Carlo", "program": "The DFT code and UppASD 6.0.2", "known_error": "On oxides and fluorides with a U it was mostly too low, and came within a quarter of the measured ordering temperature for 7 of 9 in our first test but only 1 of 11 in a second, where it gave 0.1 to 2 times the measured one, and it was far too high for a ferromagnetic iodide."}, "notes": ["These values belong to the calculated collinear order, which may well not be the real one, and another order would have others.", "The couplings are from the energies of collinear orders, with the relaxed crystal held. 12 runs were made, in cells of up to 48 atoms. The k-meshes have 6 to 12 points.", "The model leaves out anisotropy, which can hold a collinear order against a small gain.", "The Curie–Weiss temperature is much rougher than an ordering temperature, and can have the wrong sign where couplings compete.", "A coupling's neighbours are the number of such pairs that an atom of its first site has, on average.", "With the same couplings, quantum spins S would have mean-field and Curie–Weiss temperatures (S + 1)/S times as large as these classical ones.", "With a U the couplings and magnons may still be too strong. Classical spins order too low, which can hide that in the temperature.", "The values leave out spin–orbit coupling.", "The remaining notes are on the crystal's structure and ground state.", "In our tests on five chlorides and bromides, the gap in r²SCAN with a U was up to 1.5 eV too narrow.", "With spin–orbit coupling a gap in r²SCAN+U+rVV10 is usually too narrow, so it needn't be nearer the real one than the gap without.", "r²SCAN+U+rVV10 can choose the wrong magnetic order, or give one to a crystal that really has none."], "caution": "Some of these results are doubtful; see the notes after them.", "structure": {"cell": {"a": 14.133, "b": 8.015, "c": 11.746, "beta": 124.66}, "sites": [["Cs", "2a", 0, 0, 0], ["Rb", "2d", 0, 0.5, 0.5], ["Fe", "4i", 0.2311, 0, 0.7922], ["I", "4i", 0.0158, 0, 0.6866], ["I", "4i", 0.359, 0, 0.0568], ["I", "8j", 0.2296, 0.2499, 0.3117]], "relaxed_in": "r²SCAN+U+rVV10 (U = 2.5 eV on Fe)", "starting_structure": "a calculated one from the Alexandria database"}, "values": {"neel_temperature_K": null, "mean_field_temperature_K": null, "curie_weiss_temperature_K": -107, "model_keeps_the_order": false, "magnon_bandwidth_meV": null, "mean_spins_with_what_they_induce_μB": {"Fe": 5.0}, "chief_couplings": [{"pair": "Fe–Fe", "distance_Å": 6.1, "neighbours": 2, "spins": "parallel", "J_meV": 0.4}, {"pair": "Fe–Fe", "distance_Å": 6.23, "neighbours": 1, "spins": "opposed", "J_meV": -0.25}, {"pair": "Fe–Fe", "distance_Å": 8.01, "neighbours": 2, "spins": "parallel", "J_meV": -4.56}, {"pair": "Fe–Fe", "distance_Å": 8.12, "neighbours": 4, "spins": "opposed", "J_meV": -4.0}, {"pair": "Fe–Fe", "distance_Å": 8.22, "neighbours": 2, "spins": "parallel", "J_meV": -1.5}]}, "ground_state": {"method": "r²SCAN+U+rVV10", "program": "dft", "energy_above_hull_meV_per_atom": 66, "magnetic_order": "antiferromagnetic"}, "notes_on_the_results": {"notes": ["They are fitted to E = −Σ J e·e over pairs of unit vectors, so a positive J favours parallel spins. There are 6 couplings, out to 8.2 Å, which take in those of longer bonds. Of the couplings, 1 is too small to tell from none, and taken as none. The fit misses the energies by 0.12 meV per spin, where those energies span 20 meV per spin. One of the orders lies 2.8 meV per spin below the calculated order.", "All of one atom's couplings add up to: Fe +4.90 meV. In such a sum each counts as positive where it favours this order. In the model, parallel spins lie 16 meV per spin above this order, with the structure held.", "Cooled in UppASD, the model ends in a spiral or canted state, 4.7 meV per spin below this order. That gain is 65.6% of the cooled state's energy. In that state the Fe–Fe pairs at 8.01 Å that are parallel in this order have a mean cosine of −0.38, and the Fe–Fe pairs at 8.12 Å that are opposed in this order have a mean cosine of −0.56.", "In a classical Monte Carlo (UppASD) the cooled state orders at 26 K, against 55 K in mean field. Since that state isn't the collinear order that was calculated, neither of its temperatures is given as a value.", "The remaining notes are on the crystal's structure and ground state.", "The crystal's relaxation began in space group P-3m1 with 12 atoms in the primitive cell, and didn't keep that symmetry.", "The ground state's band edges weren't searched for again with spin–orbit coupling, so its gap with that may be too wide."]}, "run_times": {"this_property": ["r²SCAN+U+rVV10 single point, 12 runs (spin-polarised): from 9 s (24 atoms, 12 k-points) to 58 s (48 atoms, 6 k-points) on 16 vCPUs, summing to 6.5 min.", "UppASD, classical Heisenberg Monte Carlo temperature scan with the model's ground state (4 spins and 22 couplings per cell, supercells of some thousands of spins): 23 s on 16 vCPUs (Intel Xeon).", "Together these used 1.8 vCPU-hours."]}}